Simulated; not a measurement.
{"series": "On fluorinated β-Ga₂O₃(010), with 11.6 F per nm², a reagent hands one OCH₃ to one Ga atom, and leaves with one of the surface's halogen atoms", "what_changes": "the reagent", "about": "These values are gathered from the members' own records, and the series may have further members that aren't given here. A pair of members is compared in the methods that have both. The methods disagree on it if two put it in opposite orders, each by more than any stated margin, and it's otherwise too close to tell if one is within that margin. Signs are counted likewise. A percentage is null where the mean size is within the margin. Agreement between methods doesn't show that they're right.", "quantities": [{"quantity": "the adsorption energy, in eV", "methods_and_checks": ["A model of a step in thermal atomic layer etching. Materials and reagents are varied systematically, so this pair needn't be a known or workable etch. A star marks what is bound to the surface. Each gas is the one written molecule, though some would condense or form dimers, as those of Al and Ga do strongly. Plane-wave PAW DFT on slabs in the DFT code, with no zero-point terms. A learned potential proposed the structures, r²SCAN+rVV10 converged them, and any other method is a single point on those. This sort missed our check against the temperatures at which chlorosilanes begin to exchange Cl for F on fluoride powders, which tests only an order. Over 14 cases, the path's highest point over the free reagent in r²SCAN+rVV10 put 16 of 22 like pairs (73%) in the measured order, where the mark was 75% and chance gives 50%. No other reagent or sort of surface was tested. Si(CH₃)₄, which doesn't react, lay above SiCl₄ on 5 of the 5 fluorides that have both values, where the mark was 5 of 6. No single step's measured barrier was found. RPBE has no dispersion term, so can put a state that dispersion binds, as it does a large adsorbed molecule, far too high. The methods' agreement is therefore also counted without it. A search with twice the effort and another seed led DFT to a highest saddle or a product over 0.1 eV lower in 8 of 28 repeated cases (by up to 1.19 eV), and to another sort of outcome in 3. On bare oxides alone, it found a lower one in 4 of 7. "], "members": [{"member": "B(OCH₃)₃", "note": "F* + B(OCH₃)₃ → OCH₃* + BF(OCH₃)₂. The gas is bound as an adduct, by its B to the surface's F. It's on the prepared surface, which can rebuild to a lower form. Its own record lists a doubt.", "r²SCAN+rVV10": -2.07, "HSE06-D3(BJ)": -1.85, "rev-vdW-DF2": -1.63, "RPBE": -0.14, "ωB97M-V": -2.07}, {"member": "CH₃OH", "note": "F* + CH₃OH → OCH₃* + HF. It's on the prepared surface, which can rebuild to a lower form.", "r²SCAN+rVV10": -1.84, "HSE06-D3(BJ)": -1.7, "rev-vdW-DF2": -1.6, "RPBE": -0.93, "ωB97M-V": -1.76}], "agreement": {"margin": 0.03, "all methods but RPBE": {"on_each_member's_sign": {"agree": 2, "disagree": 0}, "on_each_pair's_order": {"agree": 0, "disagree": 0, "too_close_to_tell": 1}}, "all methods": {"on_each_member's_sign": {"agree": 2, "disagree": 0}, "on_each_pair's_order": {"agree": 0, "disagree": 1}}, "HSE06-D3(BJ) against r²SCAN+rVV10": {"on_each_member's_sign": {"agree": 2, "disagree": 0}, "on_each_pair's_order": {"agree": 1, "disagree": 0}, "mean_difference": 0.18, "mean_absolute_difference_as_percent_of_the_mean_size": 9.2, "mean_absolute_difference_in_changes_between_members_as_percent_of_their_mean_size": 34.8}, "rev-vdW-DF2 against r²SCAN+rVV10": {"on_each_member's_sign": {"agree": 2, "disagree": 0}, "on_each_pair's_order": {"agree": 0, "disagree": 0, "too_close_to_tell": 1}, "mean_difference": 0.34, "mean_absolute_difference_as_percent_of_the_mean_size": 17.4, "mean_absolute_difference_in_changes_between_members_as_percent_of_their_mean_size": 87.0}, "ωB97M-V against r²SCAN+rVV10": {"on_each_member's_sign": {"agree": 2, "disagree": 0}, "on_each_pair's_order": {"agree": 1, "disagree": 0}, "mean_difference": 0.04, "mean_absolute_difference_as_percent_of_the_mean_size": 2.0, "mean_absolute_difference_in_changes_between_members_as_percent_of_their_mean_size": 34.8}, "RPBE against r²SCAN+rVV10": {"on_each_member's_sign": {"agree": 2, "disagree": 0}, "on_each_pair's_order": {"agree": 0, "disagree": 1}, "mean_difference": 1.42, "mean_absolute_difference_as_percent_of_the_mean_size": 72.6, "mean_absolute_difference_in_changes_between_members_as_percent_of_their_mean_size": 443.5}}}, {"quantity": "the reaction energy, in eV", "methods_and_checks": ["A model of a step in thermal atomic layer etching. Materials and reagents are varied systematically, so this pair needn't be a known or workable etch. A star marks what is bound to the surface. Each gas is the one written molecule, though some would condense or form dimers, as those of Al and Ga do strongly. Plane-wave PAW DFT on slabs in the DFT code, with no zero-point terms. A learned potential proposed the structures, r²SCAN+rVV10 converged them, and any other method is a single point on those. This sort missed our check against the temperatures at which chlorosilanes begin to exchange Cl for F on fluoride powders, which tests only an order. Over 14 cases, the path's highest point over the free reagent in r²SCAN+rVV10 put 16 of 22 like pairs (73%) in the measured order, where the mark was 75% and chance gives 50%. No other reagent or sort of surface was tested. Si(CH₃)₄, which doesn't react, lay above SiCl₄ on 5 of the 5 fluorides that have both values, where the mark was 5 of 6. No single step's measured barrier was found. RPBE has no dispersion term, so can put a state that dispersion binds, as it does a large adsorbed molecule, far too high. The methods' agreement is therefore also counted without it. A search with twice the effort and another seed led DFT to a highest saddle or a product over 0.1 eV lower in 8 of 28 repeated cases (by up to 1.19 eV), and to another sort of outcome in 3. On bare oxides alone, it found a lower one in 4 of 7. "], "members": [{"member": "B(OCH₃)₃", "note": "F* + B(OCH₃)₃ → OCH₃* + BF(OCH₃)₂. It's on the prepared surface, which can rebuild to a lower form. The surface after is in the lowest form that was found with the ligand on that atom, and not the path's own. Its own record lists a doubt.", "r²SCAN+rVV10": -0.34, "rev-vdW-DF2": -0.36, "RPBE": -0.2, "HSE06-D3(BJ)": -0.37, "ωB97M-V": -0.36}, {"member": "CH₃OH", "note": "F* + CH₃OH → OCH₃* + HF. It's on the prepared surface, which can rebuild to a lower form.", "r²SCAN+rVV10": -0.18, "HSE06-D3(BJ)": -0.22, "rev-vdW-DF2": -0.23, "RPBE": 0.05, "ωB97M-V": -0.21}], "agreement": {"margin": 0.03, "all methods but RPBE": {"on_each_member's_sign": {"agree": 2, "disagree": 0}, "on_each_pair's_order": {"agree": 1, "disagree": 0}}, "all methods": {"on_each_member's_sign": {"agree": 1, "disagree": 1}, "on_each_pair's_order": {"agree": 1, "disagree": 0}}, "rev-vdW-DF2 against r²SCAN+rVV10": {"on_each_member's_sign": {"agree": 2, "disagree": 0}, "on_each_pair's_order": {"agree": 1, "disagree": 0}, "mean_difference": -0.035, "mean_absolute_difference_as_percent_of_the_mean_size": 13.5, "mean_absolute_difference_in_changes_between_members_as_percent_of_their_mean_size": 18.8}, "HSE06-D3(BJ) against r²SCAN+rVV10": {"on_each_member's_sign": {"agree": 2, "disagree": 0}, "on_each_pair's_order": {"agree": 1, "disagree": 0}, "mean_difference": -0.035, "mean_absolute_difference_as_percent_of_the_mean_size": 13.5, "mean_absolute_difference_in_changes_between_members_as_percent_of_their_mean_size": 6.3}, "ωB97M-V against r²SCAN+rVV10": {"on_each_member's_sign": {"agree": 2, "disagree": 0}, "on_each_pair's_order": {"agree": 1, "disagree": 0}, "mean_difference": -0.025, "mean_absolute_difference_as_percent_of_the_mean_size": 9.6, "mean_absolute_difference_in_changes_between_members_as_percent_of_their_mean_size": 6.3}, "RPBE against r²SCAN+rVV10": {"on_each_member's_sign": {"agree": 1, "disagree": 1}, "on_each_pair's_order": {"agree": 1, "disagree": 0}, "mean_difference": 0.185, "mean_absolute_difference_as_percent_of_the_mean_size": 71.2, "mean_absolute_difference_in_changes_between_members_as_percent_of_their_mean_size": 56.2}}}]}